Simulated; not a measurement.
{"formula": "Rb2Hf3OF12", "space_group": "R-3m", "property": "electric field gradients and quadrupole couplings", "method": {"name": "r²SCAN", "program": "dft", "known_error": "In our tests on 74 crystals, 83 quadrupole couplings of various elements lay typically 10% from the measured ones, and within 25% four times in five, though small ones can be far off."}, "notes": ["The gradients are for atoms at rest. Vzz is the tensor's principal value of largest size. A coupling is the size of eQVzz/h, for the isotope's tabulated quadrupole moment Q (Stone, IAEA, INDC(NDS)-0833, 2021). A site's number counts its element's sites in the structure's order.", "Spin–orbit coupling is left out, which can move the gradients at and beside Hf. In our tests it moved some heavy elements' by next to nothing, and Bi's in Bi₂Se₃ by over half.", "The remaining notes are on the crystal's structure and ground state.", "The gap of a halide in r²SCAN is typically 25 to 35% too narrow, by our tests."], "caution": "Some of these results are doubtful; see the notes after them.", "values": {"sites": {"Rb1": {"Vzz_1e21_V_per_m2": 10.7, "asymmetry": 0.0, "Vzz_axis": "along c", "isotope": "87Rb", "quadrupole_coupling_size_MHz": 34.5, "highest_NQR_line_MHz": 17.2}, "Rb2": {"Vzz_1e21_V_per_m2": 2.83, "asymmetry": 0.0, "Vzz_axis": "along c", "isotope": "87Rb", "quadrupole_coupling_size_MHz": 9.15, "highest_NQR_line_MHz": 4.57}, "Rb3": {"Vzz_1e21_V_per_m2": -3.84, "asymmetry": 0.0, "Vzz_axis": "along c", "isotope": "87Rb", "quadrupole_coupling_size_MHz": 12.4, "highest_NQR_line_MHz": 6.21}, "Hf": {"Vzz_1e21_V_per_m2": -17.9, "asymmetry": 0.65, "isotope": "177Hf", "quadrupole_coupling_size_MHz": 1457, "highest_NQR_line_MHz": 298}, "O": {"Vzz_1e21_V_per_m2": -0.3, "asymmetry": 0.0, "isotope": "17O", "quadrupole_coupling_size_MHz": 0.188, "highest_NQR_line_MHz": 0.056}, "F1": {"Vzz_1e21_V_per_m2": 6.88, "asymmetry": 0.22}, "F2": {"Vzz_1e21_V_per_m2": 9.34, "asymmetry": 0.35}, "F3": {"Vzz_1e21_V_per_m2": 4.65, "asymmetry": 0.48}, "F4": {"Vzz_1e21_V_per_m2": -6.11, "asymmetry": 0.88}}}, "structure": {"cell": {"a": 7.692, "c": 29.828}, "sites": [["Rb", "3a", 0, 0, 0], ["Rb", "3b", 0, 0, 0.5], ["Rb", "6c", 0, 0, 0.1376], ["Hf", "18h", 0.151, 0.849, 0.2734], ["O", "6c", 0, 0, 0.2878], ["F", "18f", 0.3515, 0, 0], ["F", "18h", 0.1119, 0.8881, 0.5951], ["F", "18h", 0.1442, 0.8558, 0.2071], ["F", "18h", 0.1635, 0.8365, 0.9261]], "relaxed_in": "r²SCAN", "starting_structure": "a measured one from the Crystallography Open Database"}, "ground_state": {"method": "r²SCAN", "program": "dft", "energy_above_hull_meV_per_atom": 0, "magnetic_order": "none"}, "notes_on_the_results": {"notes": ["Where the asymmetry is near 1, Vzz's sign and axis say little."]}, "run_times": {"this_property": ["r²SCAN single point with electric field gradients (36 atoms, 108 k-points): 12 s on 16 vCPUs (AMD EPYC)."]}}